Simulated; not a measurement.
{"formula": "RuIrS4", "space_group": "P2_1/c", "property": "relaxed structure and formation energy", "method": {"name": "r²SCAN", "program": "dft", "known_error": "On compounds other than oxides and halides in our tests, it missed measured formation enthalpies by 0.06 eV per atom and volumes by 1.6% on average. Its competing phases and elements may have used any of our builds. Put on one zero, their energies agreed within 0.13 meV per atom in nine of ten, but about one magnetic run in fifty ended in another state."}, "notes": ["A learned potential took the relaxation's first steps, and DFT finished it. No distortion of lower symmetry was looked for, except any that an order of spins or orbitals brings, so the crystal may be unstable against one.", "The values with spin–orbit coupling rest on a further run, with no atom moved and the spins started along c. All the others leave it out.", "The hull is built from a list of measured and predicted phases of these elements, in the same method. Most of those were relaxed by a learned potential and then loosely by DFT, which in a few left the potential's cell as it was.", "In our tests the cohesive energies of 22 transition metals missed by 0.4 eV per atom on average, and a compound carries its elements' errors in proportion.", "The states at the Fermi level are averaged over about 0.1 eV.", "A label such as S1 counts that element's sites, in the structure's order.", "The formation energy is relative to hcp Ru, fcc Ir and orthorhombic S₈.", "Our list of phases has no other structure of this formula, so none was compared."], "caution": "Some of these results are doubtful; see the notes after them.", "values": {"formation_energy_eV_per_atom": -0.54, "energy_above_hull_meV_per_atom": 71, "cohesive_energy_eV_per_atom": 4.75, "band_gap_eV": 0.0, "states_at_fermi_level_per_eV_per_atom": 0.41, "unenhanced_sommerfeld_coefficient_mJ_per_K2_per_mol_of_atoms": 0.96, "density_g_per_cm3": 7.69, "volume_Å3_per_atom": 15.18, "magnetic_order": "ferromagnetic", "kind_of_order_is_decided_in_this_method": false, "net_moment_μB_per_formula_unit": 0.37, "formation_energy_with_spin_orbit_eV_per_atom": -0.537, "band_gap_with_spin_orbit_eV": 0.0, "states_at_fermi_level_with_spin_orbit_per_eV_per_atom": 0.41, "dimensions_of_bonding": 3, "is_polar": false, "nearest_neighbours_Å": {"Ru–S": 2.33, "Ir–S": 2.34, "S–S": 2.34}, "neighbours": {"Ru": "6 S (2 at 2.33, 2 at 2.35 and 2 at 2.36 Å) [RuS₆ octahedron, angles 84 to 96°]", "Ir": "6 S (2 at 2.34, 2 at 2.35 and 2 at 2.38 Å) [IrS₆ octahedron, angles 83 to 97°]", "S1": "1 S at 2.34 Å, 2 Ru at 2.35 and 2.36 Å and 1 Ir at 2.38 Å", "S2": "1 Ru at 2.33 Å, 2 Ir at 2.34 and 2.35 Å and 1 S at 2.52 Å"}, "shortest_distances_of_other_pairs_Å": {"Ru–Ir": 3.99}, "lowest_mixture_of_other_formulas": [{"formula": "IrS2", "space_group": "Pnma", "share_of_atoms": 0.5, "formation_energy_eV_per_atom": -0.52, "structure_is_from": "the Materials Project"}, {"formula": "RuS2", "space_group": "Pa-3", "share_of_atoms": 0.5, "formation_energy_eV_per_atom": -0.703, "structure_is_from": "the Materials Project"}], "energy_above_that_mixture_meV_per_atom": 71}, "structure": {"cell": {"a": 5.667, "b": 5.665, "c": 5.673, "beta": 90.51}, "sites": [["Ru", "2a", 0, 0, 0], ["Ir", "2d", 0.5, 0, 0.5], ["S", "4e", 0.1177, 0.1204, 0.6203], ["S", "4e", 0.3706, 0.6266, 0.6274]], "relaxed_in": "r²SCAN", "before_relaxation": {"source": "a calculated one from the Alexandria database", "space_group": "P2_1/c", "cell": {"a": 5.697, "b": 5.695, "c": 5.697, "beta": 90.42}, "sites": [["Ru", "2a", 0, 0, 0], ["Ir", "2d", 0.5, 0, 0.5], ["S", "4e", 0.1175, 0.1209, 0.6212], ["S", "4e", 0.3712, 0.6251, 0.6249]]}}, "notes_on_the_results": {"notes": ["Through its 6 S, Ru shares corners with 4 Ru (Ru–S–Ru 117°) and 8 Ir. Through its 6 S, Ir shares corners with 8 Ru and 4 Ir (Ir–S–Ir 117°).", "The magnetic order is undecided, since no order with opposed spins was tried. DFT often gives a metal weak moments that the real one lacks, so this one's may not be real."]}, "run_times": {"relaxation_and_ground_state": ["The learned potential PET-MAD, first guess at the structure, which DFT may not use (12 atoms): 11 s on 4 vCPUs (AMD EPYC).", "r²SCAN single point, 2 runs (12 atoms): 11 s (180 k-points, light settings) and 18 s (48 k-points, spin-polarised) on 4 vCPUs (AMD EPYC).", "r²SCAN single point, 4 runs (12 atoms): from 8 s (180 k-points, spin-polarised, light settings) to 24 s (490 k-points, spin-polarised) on 16 vCPUs (AMD EPYC), summing to 52 s.", "r²SCAN relaxation, 2 runs (12 atoms, 200 k-points): 13 s (4 steps) and 25 s (spin-polarised, 7 steps) on 16 vCPUs (AMD EPYC).", "r²SCAN single point with band energies (12 atoms, 490 k-points, bands at 356 k-points, spin-polarised): 30 s on 16 vCPUs (AMD EPYC).", "r²SCAN single point with density of states (12 atoms, 5×5×5 k-mesh, 10×10×10 k-mesh for the density of states, spin-polarised): 16 s on 16 vCPUs (AMD EPYC).", "r²SCAN+SOC single point with density of states (12 atoms, 5×5×5 k-mesh, 10×10×10 k-mesh for the density of states): 64 s on 16 vCPUs (AMD EPYC).", "Together these used 56 vCPU-minutes."]}}